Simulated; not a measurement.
{"formula": "FePd3", "space_group": "P6_3/mmc", "property": "optical response and colour of a metal", "method": {"name": "r²SCAN", "program": "dft", "known_error": "In our tests on 21 metals, its reflectance near 633 nm missed the measured one by 4 percentage points in the median, but by 19 to 28 in copper, TiN and AuAl₂, and in an earlier test by 38 in VN."}, "notes": ["The spectrum is that of independent particles, without local fields or spin–orbit coupling. The free electrons' damping isn't calculated, but taken as 0.1 eV. The transitions between bands are smeared by 0.1 eV, and their lifetimes, which would smooth peaks and dips, are left out.", "A reflectance is a flat surface's at normal incidence, and the colour is that of its mirror reflection in daylight. They and ε are means over polarisations. The film is free-standing and has that mean ε, and the sunlight is AM1.5G. The sphere is far smaller than the wavelength, and a value for a range is a mean over photon energy.", "These are the figures of the magnetic order that is given, and can change much with that order. The plasma energy and colour can be far off if the moments are false.", "The lowest plasmon is taken as the first energy at which ε₁ rises through zero with an ε₂ under 2, or under 5 if that zero is sharp. The strongest peak of energy loss can lie far higher. Over 8 eV ε₁ often grazes zero, so the plasmon can be many eV wide, and another zero could have counted. Its energy hasn't been tested against measurement.", "The remaining notes are on the crystal's structure and ground state.", "r²SCAN puts the magnetic metals Cr, Fe and Co too low in energy beside many of their compounds, so one that has been made can seem unstable, most of all where that element is among its competing phases.", "r²SCAN can give a metal moments that are too large, or that the real one lacks, and can choose the wrong order."], "caution": "The crystal's structure or ground state is in some doubt; see the notes after the results.", "values": {"unscreened_plasma_energy_of_free_electrons_eV": 4.81, "least_unscreened_plasma_energy_over_polarisations_eV": 4.36, "polarisation_of_plasmon_and_onset": "across c", "lowest_plasmon_eV": 8.06, "interband_onset_eV": null, "reflectance_percent": {"450 nm": 63, "550 nm": 67, "633 nm": 67, "650 nm": 67}, "permittivity_at_633_nm": {"ε1": -10, "ε2": 34}, "interband_ε2": {"0.5 eV": 41, "0.75 eV": 38, "1 eV": 44, "1.25 eV": 40, "1.5 eV": 41, "2 eV": 33, "3 eV": 14, "5 eV": 5.6}, "plasmonic_quality_−ε1/ε2_at_633_nm": 0.3, "colour_CIELAB": {"L*": 85, "a*": 0, "b*": 3, "C*": 3}, "sunlight_absorbed_by_an_opaque_piece_percent": 34, "daylight_through_a_10_nm_film_percent": 15, "width_of_hyperbolic_range_eV": 0.0, "absorption_of_a_small_sphere_in_water_um2_per_um3": {"400 to 700 nm": 12, "700 to 1350 nm": 3.5}, "mean_interband_ε2_from_800_to_2500_nm": 40}, "structure": {"cell": {"a": 5.496, "c": 4.402}, "sites": [["Fe", "2c", "1/3", "2/3", 0.25], ["Pd", "6h", 0.831, 0.662, 0.25]], "relaxed_in": "r²SCAN", "starting_structure": "a calculated one from the Alexandria database"}, "ground_state": {"method": "r²SCAN", "program": "dft", "energy_above_hull_meV_per_atom": 10, "magnetic_order": "ferromagnetic"}, "notes_on_the_results": {"notes": ["The free electrons' plasma energy is 4.81 eV (5.0 across c and 4.4 along c). The plasmon is given for light polarised across c, where the crystal conducts best. That polarisation's ε₁ first rises through zero at 0.83 eV, but with an ε₂ of 39 that is too damped to count as a plasmon. The lowest zero that is sharp, or has little loss, is the plasmon at 8.06 eV. By axis, the lowest plasmons are: none under 8 eV (a zero at 0.83 eV is too damped) across c and 7.75 eV (a zero at 0.74 eV is too damped) along c.", "Up to 8 eV, the mean ε₂ of the transitions between bands has a local peak of 45 at 1.1 eV. For light polarised across c, the ε₂ of the transitions between bands is already over 1 at 0.3 eV, the lowest energy that is looked at, so no onset is given. A clear window, in which it stays under 1 just above the plasmon, is looked for only where the plasmon lies under 5 eV.", "At 633 nm, depending on the polarisation, it reflects 65% across c and 72% along c, a contrast of 7 points.", "The absorption of a small sphere of it in water has no strong, clear peak between 0.5 and 5 eV, but rises to 95 μm² per μm³ by 5 eV. The sphere's plasmon needs ε₁ near −3.5 and a small ε₂.", "From 1.14 eV to 1.60 eV, ε₁ is negative for one polarisation and positive for another, and that is the widest of several such stretches. But to count as hyperbolic it has to be larger in size than ε₂ in both, and no such range is 0.05 eV wide. Within that stretch it comes nearest at 1.36 eV, where ε is −5.2 + 38i across c and 17 + 38i along c.", "The remaining notes are on the crystal's structure and ground state.", "Another structure of this formula, one from the Materials Project in space group Pm-3m, lies 8 meV per atom below the crystal."]}, "run_times": {"this_property": ["r²SCAN single point with independent-particle optics (8 atoms, 891 k-points, 151 bands, k·p interpolation between the k-points, spin-polarised): 4.3 min on 4 vCPUs (AMD EPYC)."]}}